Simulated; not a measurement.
{"material": "amorphous Hf₅₀Si₂₉La₂₁ oxide", "nominal_atomic_percent": {"Hf": 17.27, "La": 7.25, "O": 65.46, "Si": 10.02}, "how_its_cells_were_made": "The learned potential PET-MAD-S 1.6 cooled 6 melts of about 100 atoms (starting temperature 4100 to 4500 K) at 89 to 99 K/ps, with its pressure corrected to DFT's, to 45% of their starting temperature, and then to 300 K in a few ps. VASP, in r²SCAN+rVV10 without spin, then relaxed each glass's atoms and volume at 0 K. Springs kept the hot anions from pairing. So fast a quench leaves more disorder than a real glass has, and the composition may really crystallise or unmix.", "cell": "Number 5 of 6. One cell's values scatter about the glass's.", "atoms_in_the_cell": {"Hf": 17, "La": 6, "O": 63, "Si": 10}, "structure": {"method": "A learned potential's quench, last relaxed in r²SCAN+rVV10 by our DFT code.", "cubic_cell_side_angstrom": 10.856, "positions_angstrom": {"Hf": [[6.29, 8.69, 1.6], [7.04, 3.33, 5.47], [0.59, 10.07, 2.64], [9.19, 8.34, 10.84], [7.35, 5.7, 2.19], [5.56, 4.13, 0.05], [6.6, 0.82, 2.77], [4.19, 7.18, 9.19], [3.76, 2.03, 9.55], [3.67, 0.06, 2.02], [1.73, 9.1, 5.62], [10.28, 3.81, 3.89], [10.81, 6.85, 2.94], [6.81, 0.4, 10.22], [8.76, 6.19, 5.26], [7.49, 7.81, 7.75], [3.15, 7.67, 1.94]], "La": [[1.49, 2.81, 1.12], [1.66, 10.18, 9.87], [9.34, 5.07, 9.24], [5.25, 6.78, 5.1], [1.17, 2.53, 6.93], [8.69, 9.85, 4.85]], "O": [[3.54, 3.6, 10.83], [2.31, 6.73, 9.62], [5.54, 4.41, 2.1], [3.14, 3.56, 3.0], [8.92, 4.01, 5.34], [7.94, 1.29, 1.22], [8.34, 1.2, 9.33], [7.7, 9.65, 0.22], [9.43, 7.79, 4.08], [9.85, 3.03, 8.13], [5.0, 0.51, 8.98], [4.94, 1.94, 2.17], [0.7, 4.58, 10.55], [7.58, 2.13, 6.99], [1.55, 8.23, 3.45], [5.12, 5.2, 9.2], [0.21, 9.97, 4.67], [2.0, 1.38, 8.85], [1.01, 4.83, 7.51], [5.55, 7.41, 7.67], [5.89, 4.61, 6.71], [5.31, 10.37, 6.53], [0.57, 2.6, 4.79], [9.84, 0.6, 7.28], [3.86, 3.21, 7.86], [1.05, 4.78, 2.89], [4.6, 7.52, 0.29], [5.92, 7.06, 2.78], [9.07, 9.03, 7.13], [4.79, 0.25, 4.0], [4.39, 9.07, 2.51], [3.56, 5.79, 7.32], [1.97, 0.68, 2.82], [7.41, 4.85, 0.3], [5.58, 10.68, 1.01], [2.77, 0.06, 5.84], [8.62, 6.11, 7.24], [7.51, 1.78, 4.18], [2.44, 4.76, 5.32], [3.83, 9.14, 8.63], [3.03, 0.95, 0.29], [7.13, 5.31, 4.31], [10.01, 2.73, 2.12], [3.8, 8.78, 5.15], [9.32, 5.44, 2.59], [7.92, 7.41, 1.33], [1.7, 7.22, 6.29], [10.83, 0.68, 0.78], [3.35, 6.16, 3.34], [8.12, 7.23, 9.53], [7.31, 7.76, 5.64], [10.6, 6.91, 10.14], [5.23, 3.31, 4.51], [2.25, 9.44, 1.21], [0.85, 9.63, 7.45], [6.62, 9.61, 8.68], [10.13, 9.71, 9.47], [7.07, 9.78, 3.11], [10.42, 8.53, 1.63], [10.7, 5.75, 4.76], [1.5, 6.64, 1.22], [5.88, 2.37, 10.26], [9.6, 0.18, 2.89]], "Si": [[5.13, 10.0, 8.11], [1.12, 6.15, 10.57], [4.65, 4.59, 7.71], [9.54, 1.23, 1.66], [10.17, 9.94, 7.86], [4.2, 10.37, 5.32], [8.84, 1.79, 7.93], [4.75, 3.31, 3.01], [2.46, 4.87, 3.71], [2.0, 5.7, 6.64]]}}, "density": {"method": "The volume that VASP's r²SCAN+rVV10 gave after the learned potential's quench.", "known_error": "It was 4% from the measured density (root mean square) in 45 oxide glasses and dense films.", "g_per_cm3": 6.69}, "thermal_conductivity": {"method": "Calculated by the harmonic theory of Allen and Feldman, in r²SCAN+rVV10 without spin, by our plane-wave PAW DFT code. That relaxed the cell's atoms again at its volume, to 0.003 eV/Å, and found its force constants by perturbation theory, at 500 eV and Γ. They were interpolated to 4×4×4 wavevectors, with the long-ranged forces of the Born charges. A mode's diffusivity sums its couplings to the others by the heat flux, and we gave that sum's delta function a Gaussian's standard deviation of 1.2 meV, which is four spacings of the lower half of the modes. The modes have Bose–Einstein statistics, and the structure is frozen at every temperature. Anharmonicity, the long free paths of sound waves, any electrons' heat and a film's interfaces are left out.", "known_error": "It usually reads low, and it failed its check on films. For about 55 bulk oxide glasses at room temperature, it gave a median 0.8 of the measured value, and 0.65 to 1.1 for eight in ten. About a quarter of those were measured as diffusivities, which we multiplied by our own heat capacities. For 19 oxide and nitride films the median was 0.8 too, but that range was 0.5 to 1.6, and it predicted the changes between one laboratory's films no better than assuming none. In–Zn and In–Ga–Zn oxides read 0.45 to 0.75, and no oxide of Hf or Zr could be checked. Other temperatures are nearly unchecked, and the cold values can be much lower still, as Si₃N₄'s was at 100 K.", "at_300_k_w_per_m_k": 0.675, "along_x_y_and_z_at_300_k_w_per_m_k": [0.689, 0.64, 0.698], "by_temperature_w_per_m_k": {"100 K": 0.345, "150 K": 0.469, "200 K": 0.561, "250 K": 0.627, "300 K": 0.675, "400 K": 0.738, "500 K": 0.774, "600 K": 0.797}}, "dielectric_response": {"method": "Perturbation theory in r²SCAN+rVV10 by our DFT code, on a shifted 2×2×2 mesh, with the ions' part from the harmonic modes at Γ. One soft mode can dominate that part in a cell.", "known_error": "These weren't themselves checked against measurements. In 356 oxide cells both constants were a median 2% above those of a method in VASP, whose static constant erred by about 25% against measured oxides. That one was 1.6 to 1.8 times too high for five of nine films with much La or Zr, and only 0.4 to 0.6 of the four highest measured constants, those of Nb₂O₅, SrTa₂O₆, LaLuO₃ and a bismuth borate.", "electronic_dielectric_constant": 3.61, "static_dielectric_constant": 15.5, "mean_born_charges_e": {"Hf": 4.7, "La": 4.21, "O": -2.22, "Si": 3.45}}, "run_times": ["r²SCAN+rVV10 relaxation, perturbation theory with a field and Allen–Feldman sums in our DFT code (96 atoms): 573 s on 16 vCPUs (AMD EPYC)."]}